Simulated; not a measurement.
{"material": "amorphous Nb₆₅La₁₈Bi₁₂Si₅ oxide", "family": "optical oxide films and glasses", "design": {"base": "Nb", "second": "Si", "second_percent": 5, "third": "La", "third_percent": 18, "fourth": "Bi", "fourth_percent": 12}, "nominal_atomic_percent": {"Bi": 3.78, "La": 5.67, "Nb": 20.47, "O": 68.5, "Si": 1.57}, "method": "One cell of this glass, which learned potentials quenched from the melt and DFT then relaxed. One cell's values scatter about the glass's. Springs kept the hot anions from pairing. So fast a quench leaves more disorder than a real glass has, and the composition may really crystallise or unmix. VASP then calculated the cells in r²SCAN+rVV10 at one k-point, without spin. A cell counts as relaxed if no force is over 0.15 eV/Å. A learned potential proposes how the ions follow a strain or a field, and directions in which it slides are pinned. That can leave one cell's modulus a fifth too high. The moduli are Voigt's averages, an upper bound. Neighbours are counted within 1.32 times the cation's usual distance to its three nearest anions, and their means are over the cations. The mean bond length averages each kind of bond's median. The formation energy is from the elements' crystals and molecules, whose runs had their own cutoff and k-meshes, with no correction. The electrons' responses are plain r²SCAN's. The spectrum is of independent electrons on a finer mesh, with the empty bands raised by HSE06's shift. Tauc's line is fitted where α is 30,000 to 200,000 per cm, and no gap is given where it ends well below the cells' lowest transitions. The index is at 633 nm, from ε∞ in a finite field, with that spectrum's dispersion.", "check_against_measurements": {"summary": "Against measurements on dense films and bulk glasses of oxides and oxynitrides, this method's mean error, and its root-mean-square error in a change, were: density 1% low and 5% (45 cases); Young's modulus 18% low and 21% (29 cases); index 1% high and 3% (34 cases); dielectric constant κ 3% low and 37% (76 cases); Tauc gap 13% low and 23% (31 cases, and 1 with no value). Over amorphous materials of all sorts, they were 1% high and 2% for 50 bond lengths, and 1% high and 13% for 53 coordination numbers. No formation energy or thermal conductivity was compared.", "properties": {"density": {"bar": "met", "least_change_taken_as_resolved": "12%"}, "Young's modulus": {"bar": "missed, with an error in a change of 21% (23% among films), against a bar of 11% and 64% for predicting no change", "least_change_taken_as_resolved": "26%"}, "refractive index": {"bar": "missed, with an error in a change of 4.1% among films, against a bar of 3.5% and 19% for predicting no change", "least_change_taken_as_resolved": "7%"}, "dielectric constant κ": {"bar": "missed, with an error in a change of 37% (45% among films), against a bar of 15% and 90% for predicting no change", "least_change_taken_as_resolved": "57%"}, "Tauc gap": {"bar": "missed, with an error in a change of 23%, against a bar of 9% and 39% for predicting no change", "least_change_taken_as_resolved": "26%"}, "mean bond length": {"bar": "missed, with an error in a change of 2.7% among films, against a bar of 2% and 22% for predicting no change", "least_change_taken_as_resolved": "4%"}, "mean coordination number": {"bar": "missed, with an error in a change of 13% (15% among films), against a bar of 10% and 69% for predicting no change", "least_change_taken_as_resolved": "17%"}}}, "atoms_in_the_cell": {"Bi": 4, "La": 5, "Nb": 21, "O": 70, "Si": 2}, "density_g_per_cm3": 5.299, "youngs_modulus_gpa": 59.646, "mean_coordination": 5.906, "mean_bond_length_angstrom": 2.123, "formation_energy_ev_per_atom": -2.878, "bulk_modulus_gpa": 39.256, "shear_modulus_gpa": 23.92, "failures": [], "structure_from_the_learned_potential": {"cubic_cell_side_angstrom": 11.379, "positions_angstrom": {"Bi": [[6.382, 5.177, 6.049], [3.518, 10.475, 7.693], [4.053, 10.849, 3.771], [8.821, 6.837, 0.417]], "La": [[9.733, 10.71, 7.847], [2.98, 5.259, 8.387], [6.185, 1.418, 8.086], [11.291, 1.147, 4.04], [6.459, 8.53, 2.706]], "Nb": [[6.264, 4.645, 9.425], [0.904, 8.931, 9.666], [7.821, 2.819, 4.3], [2.191, 1.107, 10.001], [0.831, 8.685, 5.81], [1.361, 4.412, 0.388], [8.038, 10.986, 4.851], [4.107, 7.447, 5.205], [6.621, 9.588, 10.291], [5.253, 0.911, 0.898], [6.706, 9.268, 6.954], [3.209, 2.399, 5.773], [0.239, 2.897, 7.813], [1.127, 10.321, 1.319], [10.279, 8.847, 3.26], [6.879, 4.575, 1.652], [2.456, 7.291, 2.417], [4.173, 3.438, 2.576], [9.782, 3.255, 1.475], [4.3, 7.621, 10.548], [8.918, 7.175, 5.607]], "O": [[4.062, 8.629, 3.321], [9.544, 0.476, 5.546], [4.706, 5.698, 10.004], [3.704, 3.676, 4.467], [0.779, 1.215, 8.551], [6.512, 4.043, 3.717], [10.884, 4.48, 0.273], [7.376, 2.954, 9.488], [5.076, 3.683, 8.305], [11.355, 2.462, 1.994], [8.641, 7.786, 3.8], [7.39, 2.921, 6.1], [3.032, 7.824, 9.219], [0.454, 4.852, 8.114], [7.62, 9.041, 0.35], [4.425, 1.562, 2.844], [9.961, 2.96, 8.757], [7.787, 9.405, 8.705], [4.762, 9.434, 10.965], [4.094, 6.104, 6.504], [2.373, 11.02, 2.465], [7.872, 2.872, 1.945], [6.122, 7.754, 9.856], [5.671, 6.873, 4.45], [8.797, 10.161, 3.327], [1.471, 5.858, 1.774], [10.12, 7.979, 1.645], [10.927, 10.608, 2.198], [3.651, 1.05, 8.791], [8.366, 5.446, 5.234], [7.212, 5.493, 8.194], [2.601, 8.974, 5.482], [9.977, 6.678, 7.162], [1.795, 2.899, 10.404], [2.193, 10.39, 9.381], [5.521, 10.325, 8.408], [2.095, 1.209, 4.99], [7.296, 11.184, 6.741], [0.518, 9.443, 7.478], [8.95, 5.054, 1.811], [9.37, 2.297, 11.24], [1.075, 0.261, 0.001], [4.614, 1.319, 6.21], [4.876, 8.728, 6.567], [7.171, 1.062, 3.99], [5.441, 10.761, 2.09], [11.191, 2.553, 6.149], [8.77, 9.247, 6.14], [1.453, 8.807, 0.121], [3.741, 7.298, 0.966], [8.542, 0.802, 9.102], [1.115, 8.568, 2.71], [10.842, 7.602, 4.781], [6.355, 0.224, 10.909], [7.186, 7.413, 6.541], [7.135, 4.823, 11.181], [2.627, 3.471, 1.637], [2.297, 3.192, 7.22], [2.743, 6.534, 4.095], [6.516, 9.705, 4.888], [0.016, 10.022, 4.711], [3.645, 0.905, 0.077], [10.75, 9.793, 9.876], [5.516, 2.85, 1.043], [1.196, 6.917, 6.78], [7.078, 6.606, 1.624], [5.012, 5.055, 2.037], [2.036, 5.525, 10.574], [0.199, 7.206, 9.19], [9.606, 2.905, 3.74]], "Si": [[8.844, 2.254, 9.714], [0.036, 6.389, 7.793]]}}, "structure_relaxed_by_dft": {"cubic_cell_side_angstrom": 11.343, "positions_angstrom": {"Bi": [[6.336, 5.142, 6.015], [3.494, 10.401, 7.654], [4.058, 10.832, 3.787], [8.817, 6.782, 0.396]], "La": [[9.714, 10.672, 7.815], [2.958, 5.24, 8.363], [6.151, 1.375, 8.108], [11.277, 1.147, 4.027], [6.434, 8.513, 2.667]], "Nb": [[6.252, 4.622, 9.38], [0.907, 8.908, 9.659], [7.802, 2.816, 4.271], [2.188, 1.1, 9.97], [0.826, 8.652, 5.789], [1.349, 4.396, 0.386], [8.001, 10.959, 4.826], [4.088, 7.418, 5.174], [6.628, 9.551, 10.258], [5.247, 0.921, 0.896], [6.687, 9.234, 6.928], [3.216, 2.369, 5.796], [0.23, 2.881, 7.795], [1.118, 10.305, 1.336], [10.238, 8.814, 3.233], [6.837, 4.573, 1.64], [2.442, 7.278, 2.399], [4.156, 3.447, 2.6], [9.767, 3.26, 1.484], [4.277, 7.596, 10.508], [8.889, 7.134, 5.574]], "O": [[4.044, 8.61, 3.32], [9.498, 0.497, 5.51], [4.696, 5.689, 9.959], [3.712, 3.656, 4.502], [0.771, 1.189, 8.518], [6.458, 4.028, 3.711], [10.827, 4.5, 0.261], [7.344, 2.927, 9.482], [5.062, 3.674, 8.242], [0.024, 2.486, 1.955], [8.609, 7.751, 3.759], [7.375, 2.92, 6.067], [3.021, 7.835, 9.16], [0.431, 4.834, 8.108], [7.626, 9.005, 0.354], [4.439, 1.571, 2.833], [9.918, 2.934, 8.742], [7.786, 9.344, 8.658], [4.766, 9.401, 10.926], [4.067, 6.083, 6.482], [2.351, 11.021, 2.476], [7.846, 2.883, 1.956], [6.112, 7.723, 9.824], [5.653, 6.831, 4.422], [8.737, 10.127, 3.299], [1.455, 5.85, 1.768], [10.139, 7.963, 1.613], [10.876, 10.602, 2.212], [3.66, 1.036, 8.76], [8.353, 5.409, 5.18], [7.207, 5.457, 8.148], [2.598, 8.953, 5.462], [9.93, 6.672, 7.148], [1.781, 2.912, 10.34], [2.198, 10.371, 9.385], [5.516, 10.267, 8.381], [2.115, 1.179, 4.99], [7.285, 11.149, 6.724], [0.544, 9.409, 7.473], [8.92, 5.064, 1.822], [9.332, 2.274, 11.237], [1.074, 0.273, 0.008], [4.611, 1.256, 6.199], [4.858, 8.687, 6.557], [7.127, 1.067, 3.963], [5.426, 10.728, 2.07], [11.149, 2.552, 6.124], [8.733, 9.217, 6.087], [1.471, 8.779, 0.15], [3.753, 7.286, 0.973], [8.514, 0.763, 9.107], [1.103, 8.566, 2.73], [10.805, 7.567, 4.747], [6.328, 0.225, 10.855], [7.162, 7.375, 6.509], [7.13, 4.817, 11.135], [2.617, 3.468, 1.645], [2.285, 3.171, 7.228], [2.724, 6.5, 4.071], [6.456, 9.694, 4.867], [11.327, 9.995, 4.725], [3.636, 0.919, 0.07], [10.717, 9.777, 9.872], [5.51, 2.866, 1.039], [1.183, 6.884, 6.75], [7.042, 6.587, 1.603], [4.97, 5.063, 2.022], [2.048, 5.535, 10.567], [0.197, 7.187, 9.175], [9.599, 2.899, 3.695]], "Si": [[8.813, 2.224, 9.708], [0.027, 6.372, 7.778]]}}, "run_times": ["melt and quench on the learned potential PET-MAD-S 1.6 (with VASP's single points, to correct its pressure), 6 runs (98 to 102 atoms): 5,973 to 7,941 s each on 4 vCPUs (AMD EPYC).", "r²SCAN+rVV10 relaxation in VASP, 6 runs (98 to 102 atoms): 466 to 3,952 s each on 16 vCPUs (AMD EPYC, Intel Xeon).", "r²SCAN response to a field in VASP, 4 runs (98 to 102 atoms): 1,937 to 4,848 s each on 16 vCPUs (AMD EPYC, Intel Xeon).", "r²SCAN response to a field in VASP (again, by damped steps, as the Born charges had missed their sum rule), 3 runs (98 to 102 atoms): 4,128 to 6,035 s each on 16 vCPUs (AMD EPYC).", "r²SCAN+rVV10 force constants in VASP, 4 runs (98 to 102 atoms): 423 to 1,045 s each on 16 vCPUs (AMD EPYC).", "r²SCAN+rVV10 elastic constants in VASP, 6 runs (98 to 102 atoms): 1,065 to 1,895 s each on 16 vCPUs (AMD EPYC, Intel Xeon).", "HSE06 levels in VASP, 4 runs (98 to 102 atoms): 321 to 432 s each on 16 vCPUs (AMD EPYC, Intel Xeon).", "r²SCAN optical spectrum in VASP, 4 runs (98 to 102 atoms): 701 to 1,316 s each on 16 vCPUs (AMD EPYC, Intel Xeon)."]}